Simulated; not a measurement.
{"formula": "KMnPaO5", "space_group": "C2/c", "property": "effective masses", "method": {"name": "r²SCAN+U without spin–orbit coupling or phonons, as the bare bands' conductivity masses, averaged over each edge's carriers at 300 K", "program": "The DFT code and BoltzTraP2 26.3.1", "known_error": "We have no test on magnets or on bands as narrow as its electrons', whose masses depend strongly on the functional and the U, and whose real carriers often hop as small polarons."}, "notes": ["A carrier's mass is the harmonic mean over directions.", "The distance to the next band is the least at one k-point, among the states within 0.1 eV of the edge.", "A density-of-states mass is that of one band with both spins which would hold as many carriers.", "The moments are held in their order, which a real crystal may have lost at 300 K. Another order, even of nearly the same energy, can halve or double a heavy mass.", "These masses can depend strongly on the U, and with the same U two codes differed by a quarter in one of our tests. Real carriers in such a crystal may hop as small polarons, which are left out.", "In reality an actinide's 5f bands are much changed by spin–orbit coupling and by correlation, which are left out, so the figures for any edge that is made of them are only a rough guide.", "Coordinates of k are in the reciprocal axes of the conventional cell.", "The remaining notes are on the crystal's structure and ground state.", "Few compounds of Pa have been made, so a missing competing phase is likelier than usual.", "In our tests on oxides, the gap in r²SCAN with a U missed measured ones by 0.5 eV on average, and was about as often too wide as too narrow.", "r²SCAN+U can choose the wrong magnetic order, or give one to a crystal that really has none."], "caution": "Some of these results are doubtful; see the notes after them.", "values": {"electron_mass_mₑ": 4.3, "electron_masses_by_direction_mₑ": {"at 20° from the normal to the bc plane": 2.0, "along b": 8.8, "at 20° from c": 11}, "electron_density_of_states_mass_mₑ": 5.3, "effective_density_of_conduction_states_at_300_K_per_cm3": 3.1e+20, "conduction_bottom_at": "near k = (0.5, 0, −0.29)", "distance_to_the_next_conduction_band_of_its_spin_eV": 0.05, "distance_to_the_conduction_bottom_of_the_other_spin_eV": 1.54, "hole_mass_mₑ": 2.4, "hole_masses_by_direction_mₑ": {"along [101]": 1.7, "along b": 2.5, "at 5° from [10−1]": 3.7}, "hole_density_of_states_mass_mₑ": 1.4, "effective_density_of_valence_states_at_300_K_per_cm3": 4.1e+19, "valence_top_at": "zone-boundary point k = (0, 1, 0)", "distance_to_the_next_valence_band_of_its_spin_eV": 0.54, "distance_to_the_valence_top_of_the_other_spin_eV": 1.41}, "structure": {"cell": {"a": 7.313, "b": 10.019, "c": 7.911, "beta": 115.41}, "sites": [["K", "4e", 0, 0.3325, 0.25], ["Mn", "4e", 0, 0.683, 0.25], ["Pa", "4a", 0, 0, 0], ["O", "4e", 0, 0.0752, 0.25], ["O", "8f", 0.0839, 0.2005, 0.6273], ["O", "8f", 0.1835, 0.4359, 0.8908]], "relaxed_in": "r²SCAN+U (U = 1.7 eV on Mn)", "starting_structure": "a calculated one from the Alexandria database"}, "ground_state": {"method": "r²SCAN+U", "program": "dft", "energy_above_hull_meV_per_atom": 189, "magnetic_order": "ferromagnetic"}, "notes_on_the_results": {"notes": ["The gap of these bands, 0.74 eV, is well under HSE06's, 2.11, but HSE06 can overstate the gaps of such compounds, so either may be the nearer."]}, "run_times": {"this_property": ["r²SCAN+U single point with band energies, 6 runs (16 atoms, 160 k-points, spin-polarised): from 46 s (bands at 1 k-point) to 2.3 min (bands at 265 k-points) on 16 vCPUs (Intel Xeon), summing to 9.5 min.", "BoltzTraP2, band interpolation and Boltzmann transport (16 atoms, 6 bands, 586 irreducible k-points): 7 s on 4 vCPUs (Intel Xeon).", "Together these used 2.5 vCPU-hours."]}}